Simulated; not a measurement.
{"formula": "FeIrSe4", "space_group": "P2_1/c", "property": "altermagnetism and spin splitting", "method": {"name": "r²SCAN", "program": "The DFT code and BoltzTraP2 26.3.1", "known_error": "Its classing of a given order agreed with a second analysis for all 137 antiferromagnets in our tests, and r²SCAN overstated the largest splitting by 40% in the one metal that we set against photoemission (Yang et al., arXiv:2405.12575)."}, "notes": ["In the calculated order, spins are opposed in all of the Fe–Fe pairs at 4.26 Å and in none at 6.01 Å. The real crystal's pattern can be another.", "The remaining notes are on the crystal's structure and ground state.", "Without a U, r²SCAN can turn an insulating sulfide or selenide with moments into a metal, as r²SCAN did GaV₄S₈ in our tests, though most such metals had no gap in HSE06 either.", "r²SCAN can give a metal moments that are too large, or that the real one lacks, and can choose the wrong order."], "structure": {"cell": {"a": 6.089, "b": 6.014, "c": 6.042, "beta": 89.16}, "sites": [["Fe", "2a", 0, 0, 0], ["Ir", "2d", 0.5, 0, 0.5], ["Se", "4e", 0.1218, 0.1201, 0.6189], ["Se", "4e", 0.3774, 0.6227, 0.6255]], "relaxed_in": "r²SCAN", "starting_structure": "a calculated one from the Alexandria database"}, "values": {"is_altermagnet": true, "largest_spin_moment_within_a_sphere_μB": 2.97, "wave_type": "d", "mean_splitting_in_the_top_1_eV_of_filled_states_eV": 0.08, "mean_splitting_in_the_bottom_1_eV_of_empty_states_eV": 0.069, "largest_splitting_in_those_filled_states_eV": 0.561, "largest_spin_polarisation_of_a_current_percent": 11, "is_clearly_below_other_sorts_of_order": null, "best_other_order_less_best_altermagnet_meV_per_magnetic_atom": 8.9}, "ground_state": {"method": "r²SCAN", "program": "dft", "energy_above_hull_meV_per_atom": 69, "magnetic_order": "antiferromagnetic"}, "notes_on_the_results": {"notes": ["It is an altermagnet, of d-wave type. No translation or inversion takes one spin's atoms to the other's, but a twofold screw rotation does. So the two spins' bands are split, with a sign that changes across two surfaces through Γ. Of the orders that were searched, the best that isn't an altermagnet lies 12 meV per Fe higher. That compares the best order of each sort on the structure and k-points of the search's rougher runs, and so leaves out what each gains by relaxing. An order that alternates from cell to cell is no altermagnet. For each of the 7 distinct ways to double the cell, the one that is most like this order was also run, with no atom moved from this order's own relaxed structure. The lowest of those, which alternates across the (100) planes, lies 8.9 meV per Fe higher. The energy that is given for the best other order counts the lowest of the doubled cells too.", "The splittings leave out spin–orbit coupling, and are between each band and the same band of the other spin at its k-point. A mean splitting is over a mesh of 1,009 k-points that is skewed to keep off the planes where symmetry allows no splitting. The largest splitting found in the top 1 eV of the filled states is 0.56 eV, between −1.33 and −0.76 eV from the Fermi level, at a point near k = (0.44, 0.31, −0.21). Bands are paired in order of energy, which understates a splitting where they cross. By BoltzTraP2, at 300 K and with one relaxation time for both spins, a current is polarised by up to 11%, one way along [0 1 1] and the other way along [0 1 −1]. Here k is in the reciprocal axes of the conventional cell."]}, "run_times": {"this_property": ["r²SCAN single point with band energies (12 atoms, 392 k-points, bands at 504 k-points, spin-polarised): 1.8 min on 16 vCPUs (Intel Xeon).", "BoltzTraP2, band interpolation and Boltzmann transport for one spin (12 atoms, 5 bands, 450 irreducible k-points): 3 s on 16 vCPUs (AMD EPYC).", "r²SCAN single point, 8 runs (spin-polarised): from 39 s to 1.7 min (both of those: 24 atoms, 96 k-points) on 16 vCPUs, summing to 8.5 min.", "Together these used 2.8 vCPU-hours."]}}